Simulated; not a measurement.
{"formula": "Sc10RuAl3", "space_group": "P6_3/mmc", "property": "electric field gradients and quadrupole couplings", "method": {"name": "r²SCAN", "program": "dft", "known_error": "In our tests on 74 crystals, 83 quadrupole couplings of various elements lay typically 10% from the measured ones, and within 25% four times in five, though small ones can be far off."}, "notes": ["The gradients are for atoms at rest. Vzz is the tensor's principal value of largest size. A coupling is the size of eQVzz/h, for the isotope's tabulated quadrupole moment Q (Stone, IAEA, INDC(NDS)-0833, 2021). A site's number counts its element's sites in the structure's order."], "caution": "Some of these results are doubtful; see the notes after them.", "values": {"sites": {"Sc1": {"Vzz_1e21_V_per_m2": -0.35, "asymmetry": 0.0, "isotope": "45Sc", "quadrupole_coupling_size_MHz": 1.86, "highest_NQR_line_MHz": 0.398}, "Sc2": {"Vzz_1e21_V_per_m2": 1.25, "asymmetry": 0.69, "isotope": "45Sc", "quadrupole_coupling_size_MHz": 6.68, "highest_NQR_line_MHz": 1.36}, "Sc3": {"Vzz_1e21_V_per_m2": -2.74, "asymmetry": 0.28, "isotope": "45Sc", "quadrupole_coupling_size_MHz": 14.6, "highest_NQR_line_MHz": 3.1}, "Ru": {"Vzz_1e21_V_per_m2": 14.3, "asymmetry": 0.0, "isotope": "101Ru", "quadrupole_coupling_size_MHz": 159, "highest_NQR_line_MHz": 47.8}, "Al": {"Vzz_1e21_V_per_m2": -1.47, "asymmetry": 0.22, "Vzz_axis": "along c", "isotope": "27Al", "quadrupole_coupling_size_MHz": 5.22, "highest_NQR_line_MHz": 1.55}}}, "structure": {"cell": {"a": 8.895, "c": 8.924}, "sites": [["Sc", "2a", 0, 0, 0], ["Sc", "6h", 0.5398, 0.0796, 0.25], ["Sc", "12k", 0.2076, 0.4152, 0.0576], ["Ru", "2c", "1/3", "2/3", 0.25], ["Al", "6h", 0.8868, 0.7736, 0.25]], "relaxed_in": "r²SCAN", "starting_structure": "a guess, made by putting other elements into another crystal's structure, and relaxing or resizing it with learned potentials"}, "ground_state": {"method": "r²SCAN", "program": "dft", "energy_above_hull_meV_per_atom": 6, "magnetic_order": "none"}, "notes_on_the_results": {"notes": ["By Löwdin's projections, Al's p orbital along the axis of Vzz holds 1.04 electrons, and the two across it 0.89 each on average. These counts move charge from anions to cations, so they compare only between sites with like neighbours, and to about 0.03 electron. In our tests an imbalance of under 0.2 electron followed the gradient poorly.", "At Sc1, Sc2, Sc3 and Ru, a coarser mesh of k-points may change the gradient by up to a quarter, or by 0.04 × 10²¹ V/m² where it is small."]}, "run_times": {"this_property": ["r²SCAN single point with electric field gradients, 2 runs (28 atoms): 12 s (5×5×5 k-mesh) and 22 s (6×6×6 k-mesh) on 16 vCPUs (AMD EPYC).", "r²SCAN single point (28 atoms, 6×6×6 k-mesh): 27 s on 16 vCPUs (AMD EPYC).", "Together these used 16 vCPU-minutes."]}}